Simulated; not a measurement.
{"formula": "LaNbO4", "space_group": "P2/c", "property": "lattice thermal conductivity", "of": {"temperature_K": 300}, "method": {"name": "the phonons' Boltzmann equation with three-phonon, four-phonon and isotope scattering, and wave-like tunnelling between branches, on forces from r²SCAN", "program": "The DFT code, phono3py 4.13 and FourPhonon 1.3, with our own scripts for the force constants", "known_error": "In our test of r²SCAN near 300 K on 44 crystals that are bonded in three dimensions, it lay typically 13% above single crystals' measured values and 50% above polycrystals', and one in ten was off by a factor of 2."}, "notes": ["The crystal is taken as perfectly ordered, and any mixing of its elements on one kind of site, as in a solid solution, would usually lower the conductivity, and greatly if their masses differ widely.", "The conductivity is a mean over directions, for the perfect lattice as it is at 0 K, whether or not that survives to this temperature.", "The force constants were fitted to the forces in 118 randomly displaced supercells, with Born charges found by perturbation theory with r²SCAN.", "The strongest bonds set the cubic forces' share, which says little of a loosely held atom.", "The carriers' medians are weighted by the heat that each mode carries, and that of the free path needn't be the product of the other two. These medians follow whichever modes still carry the heat, so more scattering can raise them.", "Branches are counted from the lowest at each wavevector.", "The phonons' mesh has 729 wavevectors, and a listed mode's share of the heat is that of all its equivalent wavevectors together. The modes nearest Γ also stand for the longer waves that the mesh misses, so their shares, and those of the lowest frequencies, depend on the mesh.", "Tunnelling between branches is in the conductivity, and is left out of the shares of the heat and of the medians.", "An element's sites are numbered in the order in which the structure lists them.", "Wavevectors q are in the reciprocal axes of the conventional cell.", "The remaining notes are on the crystal's structure and ground state.", "In a wide-gap oxide of Ti, V, Nb, Ta, Mo or W, the gap in r²SCAN is typically 0 to 15% below the measured edge of absorption, by our tests."], "caution": "The crystal's structure or ground state is in some doubt; see the notes after the results.", "values": {"conductivity_W_per_m_K": 5.0, "conductivity_by_axis_W_per_m_K": {"a": 5.3, "b": 4.3, "c": 5.3}, "principal_conductivities_W_per_m_K": [4.3, 5.1, 5.6], "isotopically_pure_conductivity_W_per_m_K": 5.0, "conductivity_in_100_nm_grains_W_per_m_K": 3.7, "conductivity_by_axis_within_one_100_nm_grain_W_per_m_K": {"a": 3.7, "b": 3.1, "c": 4.2}, "frequency_below_which_heat_is_carried_in_100_nm_grains_cm-1": {"50%": 88, "90%": 383}, "percent_of_heat_by_the_lowest_three_branches_in_100_nm_grains": 61, "lattice_thermal_diffusivity_mm2_per_s": 2.1, "isochoric_heat_capacity_MJ_per_m3_K": 2.34, "heat_carriers": {"median_free_path_nm": 23, "median_speed_km_per_s": 3.0, "median_lifetime_ps": 7.0, "percent_of_heat_capacity_that_carries_half_the_heat": 1.1}, "frequency_below_which_heat_is_carried_cm-1": {"50%": 68, "90%": 305}, "percent_of_heat_by_frequency_cm-1": {"0 to 50": 34, "50 to 100": 35, "100 to 150": 13, "150 to 200": 5, "200 to 250": 1, "250 to 300": 2, "300 to 350": 2, "350 to 400": 2, "400 to 450": 1, "450 to 500": 0, "over 500": 5}, "percent_of_heat_by_branch": {"1": 19, "2": 27, "3": 25, "4": 3, "5": 3, "6": 2, "7 to 36": 20}, "modes_that_carry_the_most_heat": [{"branch": 3, "at": "q = (1/9, 0, 0)", "equivalent_wavevectors": 2, "frequency_cm-1": 48, "speed_km_per_s": 6.7, "lifetime_ps": 39, "percent_of_heat": 4.9}, {"branch": 3, "at": "q = (0, 1/9, 0)", "equivalent_wavevectors": 2, "frequency_cm-1": 35, "speed_km_per_s": 5.3, "lifetime_ps": 38, "percent_of_heat": 2.8}, {"branch": 3, "at": "q = (0, 0, 1/9)", "equivalent_wavevectors": 2, "frequency_cm-1": 43, "speed_km_per_s": 6.2, "lifetime_ps": 18, "percent_of_heat": 1.9}, {"branch": 2, "at": "q = (0, 1/9, 0)", "equivalent_wavevectors": 2, "frequency_cm-1": 22, "speed_km_per_s": 3.4, "lifetime_ps": 64, "percent_of_heat": 1.9}, {"branch": 3, "at": "q = (0, 1/9, 1/9)", "equivalent_wavevectors": 4, "frequency_cm-1": 56, "speed_km_per_s": 5.8, "lifetime_ps": 11, "percent_of_heat": 1.7}, {"branch": 2, "at": "q = (1/9, 1/9, 0)", "equivalent_wavevectors": 4, "frequency_cm-1": 33, "speed_km_per_s": 3.3, "lifetime_ps": 28, "percent_of_heat": 1.5}, {"branch": 3, "at": "q = (1/9, 0, −1/9)", "equivalent_wavevectors": 2, "frequency_cm-1": 57, "speed_km_per_s": 5.7, "lifetime_ps": 18, "percent_of_heat": 1.4}, {"branch": 3, "at": "q = (1/9, 1/9, 0)", "equivalent_wavevectors": 4, "frequency_cm-1": 57, "speed_km_per_s": 5.8, "lifetime_ps": 9.2, "percent_of_heat": 1.4}], "heat_capacity_weighted_anharmonic_linewidth_percent_of_frequency": 2.4, "cubic_forces_at_classical_thermal_displacements_percent_of_harmonic": 14, "four_phonon_percent_of_heat_carrying_phonons_scattering": 6, "tunnelling_percent_of_conductivity": 7}, "structure": {"cell": {"a": 5.299, "b": 5.711, "c": 5.496, "beta": 95.76}, "sites": [["La", "2e", 0, 0.2396, 0.25], ["Nb", "2f", 0.5, 0.69, 0.25], ["O", "4g", 0.2627, 0.0981, 0.6105], ["O", "4g", 0.275, 0.4393, 0.9834]], "relaxed_in": "r²SCAN", "starting_structure": "a calculated one from the Alexandria database"}, "ground_state": {"method": "r²SCAN", "program": "dft", "energy_above_hull_meV_per_atom": 7, "magnetic_order": "none"}, "notes_on_the_results": {"notes": ["The direction of the lowest principal value lies along b.", "The conductivity would be 6% higher without four-phonon scattering, and unchanged in the relaxation-time approximation.", "Our own correction for the longest sound waves, which phono3py's mesh samples poorly, gives 12% of the conductivity.", "The grains' walls are taken to scatter every phonon. The conductivity in grains includes 0.35 W/(m K) of tunnelling, which was calculated again with the walls' scattering added to the modes' widths. The values by axis within one grain include tunnelling.", "Tunnelling isn't calculated again for the mean values without four-phonon scattering and with one isotope of each element, but is held at 0.35 W/(m K).", "By the fitted force constants, the lowest optical mode at Γ is 109 cm⁻¹, with 69% of its kinetic energy on La and 24% on Nb; and the lowest mode of the waves that double the cell, at q = (1/2, 0, 0), is 65 cm⁻¹, moving the atoms mostly along c, with 61% of its kinetic energy on La, 28% on O (16% on O1 and 12% on O2) and 11% on Nb. A mode can be low because its atoms are heavy, so these shares needn't show which atom is held most loosely.", "A separate calculation of its harmonic spectrum, by frozen waves, found no imaginary mode at its own wavevectors.", "The remaining notes are on the crystal's structure and ground state.", "The crystal lies 7 meV per atom above another structure of this formula, a measured one (COD 1525401) in space group C2/c."]}, "run_times": {"this_property": ["Drawing of randomly displaced supercells: 2 s on 4 vCPUs (Intel Xeon).", "r²SCAN single point, 80 runs: from 13 s (36 atoms, 6 k-points) to 27 s (48 atoms, 2×2×2 k-mesh) on 4 vCPUs (AMD EPYC), summing to 26 min.", "r²SCAN single point, 42 runs: from 8 s (36 atoms, 18 k-points) to 19 s (60 atoms, 12 k-points) on 16 vCPUs (AMD EPYC), summing to 7.5 min.", "r²SCAN DFPT permittivity and Born charges with their ground state (12 atoms, 60 k-points, further k-points of its own for the field's response): 9 s on 16 vCPUs (AMD EPYC).", "phono3py and FourPhonon, phonon Boltzmann transport with three-phonon scattering and randomly sampled four-phonon processes, after a fit of force constants to given forces (12 atoms, 729 three-phonon q-points): 6.9 min on 16 vCPUs (AMD EPYC).", "Together these used 5.6 vCPU-hours."]}}